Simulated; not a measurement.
{"formula": "Li2NiO2", "space_group": "Immm", "property": "electronic permittivity and Born charges", "method": {"name": "HSE06 perturbation theory, with the ions held, on the structure from r²SCAN+U (U = 2.4 eV on Ni)", "program": "dft", "known_error": "In our tests of HSE06 on 19 crystals without moments, the electronic permittivity was typically 2% from the measured one, and at worst 35% too low."}, "notes": ["The indices and the reflectance, at normal incidence, hold well below the gap and above the vibrations, and the polarisability is by Clausius and Mossotti's relation. A single permittivity is a mean over directions, and the single index and the reflectance follow from the mean electronic permittivity. The principal indices are listed lowest first, and the birefringence is their spread.", "Tensors have x along a and y in the plane of a and b, and a Born tensor is that of the atom at its site's listed position, with a row for each direction of the field.", "The structure's stability wasn't tested in HSE06.", "The remaining notes are on the crystal's structure and ground state.", "A real form can lie above another if it is made at high pressure or temperature. DFT can also misrank two forms, as r²SCAN puts rutile above anatase, and hcp Co above bcc.", "In a compound of low-spin Fe, Co or Ni without moments, the gap in r²SCAN+U can be too wide as well as too narrow."], "values": {"electronic_permittivity": 3.73, "refractive_index": 1.93, "principal_refractive_indices": [1.821, 1.876, 2.09], "birefringence": 0.269, "reflectance_below_the_gap": 0.101, "electronic_polarisability_Å3_per_formula_unit": 5.25, "electronic_permittivity_tensor": [[4.37, 0, 0], [0, 3.31, 0], [0, 0, 3.52]], "born_charges_e": [{"site": "Li", "mean": 1.11, "tensor": [[1.02, 0, 0], [0, 1.08, 0], [0, 0, 1.24]]}, {"site": "Ni", "mean": 1.26, "tensor": [[2.66, 0, 0], [0, -0.24, 0], [0, 0, 1.35]]}, {"site": "O", "mean": -1.74, "tensor": [[-2.35, 0, 0], [0, -0.96, 0], [0, 0, -1.92]]}]}, "structure": {"cell": {"a": 2.769, "b": 3.738, "c": 8.918}, "sites": [["Li", "4i", 0, 0, 0.2995], ["Ni", "2a", 0, 0, 0], ["O", "4j", 0.5, 0, 0.1423]], "relaxed_in": "r²SCAN+U (U = 2.4 eV on Ni)", "starting_structure": "a measured one from the Crystallography Open Database"}, "ground_state": {"method": "r²SCAN+U", "program": "dft", "energy_above_hull_meV_per_atom": 56, "magnetic_order": "none"}, "notes_on_the_results": {"notes": ["The remaining notes are on the crystal's structure and ground state.", "The crystal lies 56 meV per atom above another structure of this formula, one from the Materials Project in space group P-3m1."]}, "run_times": {"this_property": ["HSE06 single point (5 atoms, 96 k-points): 7 s on 16 vCPUs (Intel Xeon).", "HSE06 DFPT permittivity and Born charges with their ground state (5 atoms, 96 k-points, further k-points of its own for the field's response): 17 s on 16 vCPUs (Intel Xeon).", "Together these used 6.4 vCPU-minutes."]}}